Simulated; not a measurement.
{"formula": "K8I3Br4Cl", "space_group": "R-3m", "property": "effective masses", "method": {"name": "r²SCAN+rVV10 without spin–orbit coupling or phonons, as the bare bands' conductivity masses, averaged over each edge's carriers at 300 K", "program": "The DFT code and BoltzTraP2 26.3.1", "known_error": "We have no test on bands as narrow as its holes', whose masses depend strongly on the functional, and whose real carriers often hop as small polarons, while in our tests the electrons' masses of 12 semiconductors were 8% off HSE06's."}, "notes": ["A carrier's mass is the harmonic mean over directions.", "The distance to the next band is the least at one k-point, among the states within 0.1 eV of the edge.", "Spin–orbit coupling on its heavy atoms can change the masses markedly.", "Spin–orbit coupling splits a degenerate valence top, and can make the holes' density-of-states mass lighter.", "The calculated cell is nearly 4 copies of a smaller one. That folds the bands, so the next band can be the same one, brought from another wavevector.", "The remaining notes are on the crystal's structure and ground state.", "The gap of a halide in r²SCAN+rVV10 is typically 25 to 35% too narrow, by our tests.", "With spin–orbit coupling a gap in r²SCAN+rVV10 is usually too narrow, so it needn't be nearer the real one than the gap without."], "structure": {"cell": {"a": 9.461, "c": 23.163}, "sites": [["K", "6c", 0, 0, 0.2563], ["K", "18h", 0.16, 0.84, 0.5859], ["I", "9d", 0.5, 0, 0.5], ["Br", "3a", 0, 0, 0], ["Br", "9e", 0.5, 0, 0], ["Cl", "3b", 0, 0, 0.5]], "relaxed_in": "r²SCAN+rVV10", "starting_structure": "a calculated one from the Alexandria database"}, "values": {"electron_mass_mₑ": 0.38, "electron_masses_by_direction_mₑ": {"in the ab plane": 0.39, "along c": 0.38}, "electron_density_of_states_mass_mₑ": 0.38, "effective_density_of_conduction_states_at_300_K_per_cm3": 5.8e+18, "distance_to_the_next_conduction_band_eV": 0.94, "hole_mass_mₑ": 3.9, "hole_masses_by_direction_mₑ": {"in the ab plane": 2.8, "along c": 21}, "hole_density_of_states_mass_mₑ": 5.9, "effective_density_of_valence_states_at_300_K_per_cm3": 3.6e+20, "distance_to_the_next_valence_band_eV": 0.0}, "ground_state": {"method": "r²SCAN+rVV10", "program": "dft", "energy_above_hull_meV_per_atom": 16, "magnetic_order": "none"}, "notes_on_the_results": {"notes": ["Two bands meet at the valence top, to within 5 meV."]}, "run_times": {"this_property": ["r²SCAN+rVV10 single point with band energies, 5 runs (16 atoms, 16 k-points): from 14 s (bands at 16 k-points) to 66 s (bands at 320 k-points) on 16 vCPUs (Intel Xeon), summing to 2.6 min.", "BoltzTraP2, band interpolation and Boltzmann transport (16 atoms, 8 bands, 197 irreducible k-points): 4 s on 4 vCPUs (AMD EPYC).", "Together these used 42 vCPU-minutes."]}}